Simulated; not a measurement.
{"material": "amorphous La₂O₃", "defect": "O vacancy", "method": "These results are calculated by density functional theory, in the hybrid HSE06 unless a key names another functional. The film is modelled by 6 periodic cells, with no surface, which were chosen from 9 for a low energy and a wide gap. First the learned potential PET-MAD-S 1.6 quenched them from the melt at about 400 K/ps, with springs to keep hot anions from pairing. r²SCAN then aged each by keeping whichever of over 100 local disturbances lowered it, and r²SCAN+rVV10 relaxed it to zero stress. Plain r²SCAN then relaxed its atoms once more. Each site is a random O atom of a cell. The film only relaxes about the defect, and isn't melted or annealed with it. The search can move the defect by a bond or more, and to another place at each charge. Our plane-wave PAW DFT code relaxed each charge at fixed volume and spin, first in r²SCAN (500 eV) from distorted starts and from the neighbouring charges' structures, and then in HSE06 (450 eV) from the best of those, at Γ. Spin–orbit coupling and zero-point motion are left out. Charged cells have Kumagai and Oba's correction, and vertical levels that of Gake et al., both in our own code, with the film's dielectric constants from perturbation theory in r²SCAN, at Γ in one to three of its cells.", "known_error": "In our tests, mostly on vacancies, H and main-group guests in oxides and nitrides, a site's thermodynamic level in HSE06 moved by 0.05 eV in VASP at the same structures (root mean square), by 0.2 in a cell four times as large, and by 0.2 with 60% more starts, which moved a mean of six sites by 0.1. Most hardly moved, and a few by 1 eV or more. Those starts moved HSE06's vertical levels by 0.4 eV, and formation energies in both HSE06 and r²SCAN by 0.2, apart from two sites in Si₃N₄. Where we compared them, HSE06's gaps of such cells lay from about 1.5 eV under measured ones (SiO₂ and AlN) to about 1 over (Nb₂O₅), so whether a level near an edge is in a real film's gap isn't settled.", "check_against_measurements": "In HSE06, eleven vertical levels in amorphous oxides were 0.9 eV from measured absorption, photoemission and detrapping energies (root mean square), which misses our bar of 0.6, though an absorption also has the attraction that these leave out. The error in a change was 1.2 eV, against 2.1 for predicting none. HSE06's thermodynamic levels in two silicate glasses failed against redox potentials in melts: under 80% of pairs were in order, and changes were worse than predicting none. A melt compensates each charge and these cells don't, and the errors follow the defect's charge, by about 1 eV for each unit.", "definitions": "A level is the Fermi level at which two relaxed charges are equal in energy, whatever barrier lies between them. A vertical level keeps the atoms of its first charge, and has no attraction between electron and hole. Each method's edges are its own highest filled and lowest empty levels of the same cell with nothing added. They can be tail states, and they and the film's own traps can lie on the miscoordinated atoms that a fast quench leaves. U is the level at which a charge gains an electron less that at which it loses one. It is given only at sites where every carrier is on or beside the defect, so its mean needn't be the difference of the mean levels. A carrier counts as spread if under about half of it lies in a sphere of 15 atoms' volume. So small a cell can't hold a shallow, hydrogen-like state. A state with no unpaired electron is spin-restricted. Each method has its own state of each charge, which is the lowest that it found, except that one with a spread carrier has to be 0.7 eV lower to count, and one with a carrier trapped elsewhere 0.5 eV. Charges that weren't tried can be lower, as the film itself can trap further carriers. A bond is any contact within 0.45 Å of the covalent radii's sum that no third atom bridges at over 80°. Formation energies have the Fermi level at the method's own valence edge, and exchange atoms with O₂ molecules. They leave out what the glass itself gained, where undoing the defect shows a gain. That as first relaxed is of the vacancy where it was made, with no search. An atom's spin or share is that in its Voronoi cell.", "charges_tried": ["+2", "+1", "0", "−1", "−2"], "site": "7 of 12", "place_angstrom": [3.96, 0.41, 8.9], "bonds_of_the_O_that_was_there_in_r2scan": "La at 2.40, La at 2.49, La at 2.53, La at 2.77 Å", "the_host_cells_atoms_by_number_of_bonds_in_r2scan": {"La": {"5": 2, "6": 22, "7": 17, "8": 1}, "O": {"3": 2, "4": 44, "5": 15, "6": 2}}, "structure_before_relaxing_made_from_the_r2scan_host": {"lattice_angstrom": [[12.027, 0.23, 0.23], [0.225, 12.414, -0.317], [0.245, -0.328, 12.133]], "positions_angstrom": {"La1": [8.21, 11.82, 6.51], "La2": [6.06, 0.1, 10.28], "La3": [2.31, 11.12, 9.7], "La4": [4.23, 10.18, 3.52], "La5": [5.82, 3.58, 11.82], "La6": [10.24, 11.91, 10.28], "La7": [8.06, 4.83, 2.61], "La8": [2.68, 5.59, 10.48], "La9": [1.64, 2.22, 10.28], "La10": [10.46, 7.85, 5.32], "La11": [8.44, 8.94, 8.68], "La12": [3.69, 0.41, 1.14], "La13": [8.68, 6.9, 11.78], "La14": [6.08, 7.59, 5.55], "La15": [1.89, 1.33, 4.78], "La16": [4.69, 2.47, 7.89], "La17": [1.86, 6.72, 3.96], "La18": [10.92, 2.04, 8.06], "La19": [7.89, 3.05, 5.91], "La20": [10.48, 9.98, 0.78], "La21": [12.02, 8.44, 9.94], "La22": [5.65, 0.74, 4.33], "La23": [10.21, 0.74, 4.25], "La24": [6.44, 10.21, 0.36], "La25": [6.69, 5.4, 8.74], "La26": [4.8, 11.11, 6.89], "La27": [12.77, 10.44, 3.64], "La28": [10.15, 3.08, 11.61], "La29": [5.02, 7.0, 1.94], "La30": [11.16, 4.2, 4.68], "La31": [8.05, 9.98, 3.64], "La32": [2.45, 8.18, 7.1], "La33": [12.13, 0.87, 1.32], "La34": [2.09, 3.74, 1.67], "La35": [11.43, 6.48, 1.63], "La36": [10.75, 5.68, 8.29], "La37": [7.64, 1.15, 1.41], "La38": [1.79, 4.49, 6.97], "La39": [4.96, 8.41, 9.93], "La40": [-0.36, 10.62, 6.63], "La41": [4.68, 4.27, 4.52], "La42": [2.13, 8.89, 0.52], "O43": [6.67, 15.31, 3.55], "O44": [10.18, 0.83, 12.66], "O45": [6.18, 3.08, 9.66], "O46": [8.02, 11.68, 11.45], "O47": [12.71, 5.19, 3.24], "O48": [3.74, 9.72, 8.36], "O49": [10.08, 10.51, 5.04], "O50": [8.19, 8.41, 5.53], "O51": [3.61, -0.27, 5.23], "O52": [4.93, 5.98, 10.16], "O53": [11.24, 11.61, 2.31], "O54": [4.13, 9.05, 5.65], "O55": [0.99, 9.72, 8.24], "O56": [7.79, 3.27, 0.75], "O57": [0.81, 8.76, 5.38], "O58": [8.37, 9.17, 1.33], "O59": [9.26, 3.05, 3.93], "O60": [9.66, 4.15, 6.99], "O61": [2.84, 3.67, 8.86], "O62": [6.36, 1.2, 6.61], "O63": [0.34, 0.31, 9.21], "O64": [3.15, 6.08, 5.79], "O65": [12.26, -0.14, 5.5], "O66": [0.18, 1.83, 3.12], "O67": [6.65, 5.93, 0.74], "O68": [6.82, 10.91, 8.23], "O69": [5.76, 1.3, 12.34], "O70": [12.46, 2.97, 6.36], "O71": [11.65, 3.73, 9.54], "O72": [9.92, 6.11, 3.69], "O73": [10.47, 8.05, 7.76], "O74": [12.19, 3.25, 0.33], "O75": [6.25, 5.93, 3.83], "O76": [5.4, -0.7, 2.39], "O77": [9.75, 11.13, 8.1], "O78": [3.37, 2.08, 2.91], "O79": [2.57, 8.07, 10.4], "O80": [2.37, 11.26, 1.96], "O81": [3.37, 2.91, 5.96], "O82": [1.17, 6.3, 8.57], "O83": [11.95, 6.03, 6.03], "O84": [6.0, 8.74, 3.21], "O85": [3.52, 5.35, 2.78], "O86": [7.18, 8.46, 10.69], "O87": [1.92, 6.2, 12.65], "O88": [8.23, 12.45, 3.33], "O89": [9.57, 5.42, 0.74], "O90": [2.79, 8.46, 2.81], "O91": [9.47, 1.61, 9.86], "O92": [2.41, 12.83, 11.41], "O93": [6.44, 10.93, 5.06], "O94": [6.06, 4.38, 6.74], "O95": [6.32, 7.57, 7.95], "O96": [8.83, 6.16, 9.56], "O97": [11.71, 8.67, 2.54], "O98": [3.4, 3.55, 11.76], "O99": [4.47, 8.76, 0.38], "O100": [9.95, 9.49, 10.46], "O101": [0.57, 10.22, 11.31], "O102": [11.13, 7.52, 11.95], "O103": [4.73, -1.43, 11.38], "O104": [9.4, 1.2, 6.42]}}, "gap_in_hse06_ev": 4.92, "gap_in_r2scan_ev": 3.86, "levels": [{"charges": "+2/+1", "above_valence_edge_in_hse06_ev": 2.88, "below_conduction_edge_in_hse06_ev": 2.04, "above_valence_edge_in_r2scan_ev": 2.11}, {"charges": "+1/0", "above_valence_edge_in_hse06_ev": 3.91, "below_conduction_edge_in_hse06_ev": 1.01, "above_valence_edge_in_r2scan_ev": 3.21}, {"charges": "0/−1", "above_valence_edge_in_hse06_ev": 4.13, "below_conduction_edge_in_hse06_ev": 0.79, "above_valence_edge_in_r2scan_ev": 3.47}, {"charges": "−1/−2", "above_valence_edge_in_hse06_ev": 4.47, "below_conduction_edge_in_hse06_ev": 0.45, "above_valence_edge_in_r2scan_ev": 3.75}], "vertical_levels": [{"from_charge": "+2", "to_charge": "+1", "above_valence_edge_in_hse06_ev": 3.68, "below_conduction_edge_in_hse06_ev": 1.25}, {"from_charge": "+1", "to_charge": "+2", "above_valence_edge_in_hse06_ev": 2.19, "below_conduction_edge_in_hse06_ev": 2.73}, {"from_charge": "+1", "to_charge": "0", "above_valence_edge_in_hse06_ev": 4.49, "below_conduction_edge_in_hse06_ev": 0.43}, {"from_charge": "0", "to_charge": "+1", "above_valence_edge_in_hse06_ev": 3.31, "below_conduction_edge_in_hse06_ev": 1.61}, {"from_charge": "−1", "to_charge": "0", "above_valence_edge_in_hse06_ev": 3.12, "below_conduction_edge_in_hse06_ev": 1.8}, {"from_charge": "−1", "to_charge": "−2", "above_valence_edge_in_hse06_ev": 5.14, "below_conduction_edge_in_hse06_ev": -0.22, "notes_on_hse06": ["Here it lies within the conduction band."]}, {"from_charge": "−2", "to_charge": "−1", "above_valence_edge_in_hse06_ev": 3.71, "below_conduction_edge_in_hse06_ev": 1.21}], "u_by_charge_in_hse06_ev": {"+1": 1.03, "0": 0.22, "−1": 0.34}, "neutral_formation_energy_as_first_relaxed_in_hse06_ev": 6.17, "neutral_formation_energy_as_first_relaxed_in_r2scan_ev": 6.42, "states_in_hse06": [{"charge": "+2", "unpaired_electrons": 0, "lowest_of_the_charges_tried_at_fermi_levels": "below 2.88 eV", "formation_energy_in_hse06_ev": -0.62, "formation_energy_in_r2scan_ev": 1.08, "correction_included_in_hse06_ev": 0.2, "unpaired_electrons_tried_in_either_method": [0], "starts": {"HSE06": 1, "r²SCAN": 11}, "largest_force_ev_per_angstrom": 0.04, "relaxed_positions_of_atoms_that_moved_over_0.15_angstrom": {"La2": [7.07, 0.65, 10.08], "La3": [2.26, 10.94, 9.88], "La6": [10.55, 11.86, 10.27], "La9": [1.47, 2.28, 10.32], "La10": [10.45, 7.77, 5.18], "La12": [3.73, 0.38, 0.97], "La16": [4.79, 2.69, 7.8], "La21": [12.1, 8.31, 10.06], "La24": [6.4, 10.3, 0.18], "La42": [2.39, 9.02, 0.44], "O46": [8.23, 11.68, 11.41], "O48": [3.71, 9.88, 8.33], "O49": [9.98, 10.64, 5.09], "O50": [8.23, 8.35, 5.28], "O52": [4.97, 6.0, 9.99], "O58": [8.23, 9.26, 1.25], "O68": [6.79, 11.24, 8.27], "O69": [5.88, 1.17, 12.11], "O71": [11.5, 3.68, 9.62], "O79": [2.64, 8.07, 10.26], "O87": [1.83, 6.35, 12.48], "O91": [9.23, 1.48, 9.9], "O97": [11.45, 8.6, 2.75], "O99": [4.65, 8.58, 0.32], "O100": [10.11, 9.55, 10.43], "O101": [0.65, 10.08, 11.39], "O102": [10.94, 7.53, 12.02], "O103": [4.07, -1.79, 11.55]}}, {"charge": "+1", "unpaired_electrons": 1, "carriers": "on or beside the defect", "lowest_of_the_charges_tried_at_fermi_levels": "above 2.88 eV and below 3.91 eV", "formation_energy_in_hse06_ev": 2.27, "formation_energy_in_r2scan_ev": 3.19, "correction_included_in_hse06_ev": 0.01, "atoms_with_most_spin": [{"atom": "La16", "spin": 0.24, "from_where_the_vacancy_was_made_angstrom": 2.6, "bonds": "O at 2.34, O at 2.38, O at 2.38, O at 2.42, O at 2.45 Å"}, {"atom": "La26", "spin": 0.2, "from_where_the_vacancy_was_made_angstrom": 2.5, "bonds": "O at 2.26, O at 2.39, O at 2.40, O at 2.43, O at 2.45, O at 3.08 Å"}, {"atom": "La3", "spin": 0.13, "from_where_the_vacancy_was_made_angstrom": 2.9, "bonds": "O at 2.39, O at 2.43, O at 2.44, O at 2.45, O at 2.46, O at 2.82, O at 2.96 Å"}], "unpaired_electrons_tried_in_either_method": [1], "starts": {"HSE06": 2, "r²SCAN": 21}, "largest_force_ev_per_angstrom": 0.037, "relaxed_positions_of_atoms_that_moved_over_0.15_angstrom": {"La2": [6.97, 0.63, 10.06], "La3": [2.35, 10.96, 9.85], "La6": [10.51, 11.89, 10.25], "La11": [8.54, 9.04, 8.73], "La12": [3.72, 0.39, 0.98], "La16": [4.7, 2.64, 7.84], "La21": [12.11, 8.36, 10.03], "La24": [6.38, 10.29, 0.19], "La42": [2.4, 9.03, 0.42], "O46": [8.16, 11.69, 11.38], "O49": [10.0, 10.65, 5.07], "O50": [8.23, 8.4, 5.3], "O52": [4.98, 5.95, 10.02], "O58": [8.24, 9.28, 1.24], "O60": [9.53, 4.13, 7.11], "O63": [0.17, 0.4, 9.3], "O68": [6.86, 11.13, 8.24], "O69": [5.87, 1.2, 12.13], "O71": [11.49, 3.69, 9.62], "O87": [1.83, 6.33, 12.51], "O91": [9.16, 1.47, 9.89], "O97": [11.46, 8.61, 2.73], "O99": [4.66, 8.55, 0.32], "O100": [10.11, 9.57, 10.43], "O101": [0.67, 10.07, 11.38], "O102": [10.95, 7.53, 12.0], "O103": [4.06, -1.81, 11.59]}}, {"charge": "0", "unpaired_electrons": 0, "carriers": "on or beside the defect", "lowest_of_the_charges_tried_at_fermi_levels": "above 3.91 eV and below 4.13 eV", "formation_energy_in_hse06_ev": 6.17, "formation_energy_in_r2scan_ev": 6.39, "other_minima": [{"uncorrected_energy_over_this_in_hse06_ev": 0.29, "unpaired_electrons": 2}], "unpaired_electrons_tried_in_either_method": [0, 2], "starts": {"HSE06": 3, "r²SCAN": 28}, "largest_force_ev_per_angstrom": 0.036, "relaxed_positions_of_atoms_that_moved_over_0.15_angstrom": {"La2": [6.23, 0.03, 10.34], "O45": [6.2, 3.24, 9.62], "O49": [9.98, 10.62, 5.08], "O50": [8.22, 8.36, 5.35], "O52": [4.91, 6.1, 10.03], "O63": [0.22, 0.27, 9.32], "O78": [3.24, 2.04, 2.82]}}, {"charge": "−1", "unpaired_electrons": 1, "carriers": "on or beside the defect", "lowest_of_the_charges_tried_at_fermi_levels": "above 4.13 eV and below 4.47 eV", "formation_energy_in_hse06_ev": 10.31, "formation_energy_in_r2scan_ev": 9.86, "correction_included_in_hse06_ev": 0.07, "O_atoms_that_moved_over_1.2_angstrom_and_may_have_moved_the_defect": 1, "atoms_with_most_spin": [{"atom": "La21", "spin": 0.18, "from_where_the_vacancy_was_made_angstrom": 6.4, "bonds": "O at 2.28, O at 2.31, O at 2.47, O at 2.48, O at 2.54, O at 2.93, O at 2.98 Å"}, {"atom": "La36", "spin": 0.16, "from_where_the_vacancy_was_made_angstrom": 7.3, "bonds": "O at 2.30, O at 2.33, O at 2.40, O at 2.57, O at 2.69, O at 2.78 Å"}, {"atom": "La2", "spin": 0.1, "from_where_the_vacancy_was_made_angstrom": 2.8, "bonds": "O at 2.19, O at 2.33, O at 2.39, O at 2.40 Å"}], "other_minima": [{"uncorrected_energy_over_this_in_hse06_ev": 0.39, "unpaired_electrons": 1, "carriers": "some trapped elsewhere in the film"}], "unpaired_electrons_tried_in_either_method": [1], "starts": {"HSE06": 2, "r²SCAN": 37}, "largest_force_ev_per_angstrom": 0.053, "relaxed_positions_of_atoms_that_moved_over_0.15_angstrom": {"La2": [6.27, -0.13, 10.41], "La3": [2.05, 11.15, 9.58], "La6": [10.38, 12.18, 10.14], "La9": [1.86, 2.37, 10.3], "La16": [4.81, 2.55, 7.84], "La18": [11.07, 2.14, 7.92], "La20": [10.16, 10.37, 0.54], "La21": [12.08, 8.35, 10.1], "La24": [6.38, 10.08, 0.57], "La25": [6.57, 5.53, 8.7], "La28": [10.23, 3.23, 11.75], "La35": [11.43, 6.72, 1.64], "La39": [4.92, 8.59, 9.94], "O45": [6.24, 3.27, 9.61], "O46": [8.21, 11.54, 11.6], "O47": [12.59, 5.27, 3.12], "O48": [3.64, 9.85, 8.34], "O49": [9.98, 10.66, 5.1], "O52": [4.84, 6.22, 10.06], "O55": [0.88, 9.56, 8.3], "O57": [0.88, 8.88, 5.52], "O61": [3.08, 3.78, 8.85], "O63": [0.05, -0.02, 8.77], "O70": [12.53, 2.96, 6.2], "O71": [12.18, 3.75, 9.16], "O72": [9.76, 5.97, 3.83], "O73": [10.38, 7.93, 7.76], "O77": [9.67, 11.0, 8.24], "O78": [3.18, 2.05, 2.74], "O79": [2.52, 8.27, 10.47], "O84": [5.98, 8.84, 3.05], "O88": [8.24, 12.41, 3.19], "O89": [9.55, 5.6, 0.87], "O91": [9.75, 1.9, 9.91], "O95": [6.32, 7.71, 7.89], "O96": [8.66, 6.14, 9.5], "O97": [11.72, 8.23, 3.38], "O100": [9.89, 8.87, 10.64], "O101": [0.15, 10.86, 11.06], "O102": [12.0, 8.43, 12.57], "O103": [4.89, -1.48, 11.45]}}, {"charge": "−2", "unpaired_electrons": 0, "carriers": "on or beside the defect", "lowest_of_the_charges_tried_at_fermi_levels": "above 4.47 eV", "formation_energy_in_hse06_ev": 14.78, "formation_energy_in_r2scan_ev": 13.61, "correction_included_in_hse06_ev": 0.25, "O_atoms_that_moved_over_1.2_angstrom_and_may_have_moved_the_defect": 1, "unpaired_electrons_tried_in_either_method": [0], "starts": {"HSE06": 1, "r²SCAN": 30}, "largest_force_ev_per_angstrom": 0.004, "relaxed_positions_of_atoms_that_moved_over_0.15_angstrom": {"La2": [6.27, -0.14, 10.44], "La3": [2.07, 11.15, 9.56], "La6": [10.42, 12.22, 10.16], "La7": [7.95, 4.83, 2.73], "La9": [1.89, 2.38, 10.3], "La10": [10.34, 7.52, 5.43], "La16": [4.84, 2.57, 7.82], "La17": [1.68, 6.65, 4.05], "La18": [11.06, 2.14, 7.94], "La19": [8.03, 3.18, 5.89], "La20": [10.11, 10.42, 0.53], "La21": [12.08, 8.37, 10.12], "La24": [6.38, 10.07, 0.62], "La25": [6.55, 5.53, 8.7], "La27": [12.57, 10.21, 3.64], "La28": [10.28, 3.28, 11.88], "La29": [4.87, 6.95, 1.94], "La30": [11.18, 4.08, 4.56], "La35": [11.54, 6.76, 1.46], "La36": [10.69, 5.68, 8.54], "La39": [4.94, 8.59, 9.95], "La42": [2.14, 9.04, 0.55], "O45": [6.26, 3.27, 9.61], "O46": [8.22, 11.55, 11.61], "O47": [12.49, 5.25, 3.05], "O49": [9.92, 10.75, 5.13], "O52": [4.86, 6.22, 10.1], "O55": [0.9, 9.54, 8.28], "O57": [0.86, 8.82, 5.51], "O58": [8.46, 9.05, 1.37], "O59": [9.25, 2.82, 3.85], "O60": [9.71, 4.05, 7.26], "O61": [3.14, 3.8, 8.86], "O62": [6.49, 1.33, 6.55], "O63": [0.08, -0.05, 8.76], "O65": [12.32, -0.32, 5.41], "O67": [6.5, 5.89, 0.73], "O70": [12.5, 2.9, 6.17], "O71": [12.31, 3.71, 9.08], "O72": [9.35, 5.61, 4.47], "O73": [10.39, 7.9, 7.82], "O75": [6.09, 5.99, 3.79], "O76": [5.24, -0.68, 2.42], "O77": [9.68, 11.03, 8.27], "O78": [3.22, 2.06, 2.79], "O79": [2.54, 8.3, 10.45], "O82": [1.31, 6.42, 8.54], "O83": [12.08, 5.89, 5.92], "O84": [5.94, 8.83, 3.07], "O85": [3.39, 5.32, 2.88], "O88": [8.23, 12.35, 3.12], "O89": [9.53, 5.63, 1.15], "O90": [2.56, 8.5, 2.88], "O91": [9.86, 1.96, 10.01], "O93": [6.59, 11.01, 5.11], "O95": [6.27, 7.72, 7.92], "O96": [8.59, 6.25, 9.51], "O97": [11.5, 8.09, 3.44], "O100": [9.91, 8.87, 10.68], "O101": [0.17, 10.85, 11.04], "O102": [12.06, 8.56, 12.65], "O103": [4.88, -1.48, 11.48]}}]}